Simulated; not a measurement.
{"formula": "KSmTe2", "space_group": "R-3m", "property": "lattice thermal conductivity", "of": {"temperature_K": 300}, "method": {"name": "the phonons' Boltzmann equation with three-phonon, four-phonon and isotope scattering, and wave-like tunnelling between branches, on forces from r²SCAN+rVV10", "program": "Our DFT code, phono3py 4.13 and FourPhonon 1.3, with our own scripts for the force constants", "known_error": "In our test of r²SCAN near 300 K on 44 crystals that are bonded in three dimensions, it lay typically 13% above single crystals' measured values and 50% above polycrystals', and one in ten was off by a factor of 2."}, "notes": ["The crystal is taken as perfectly ordered, and any mixing of its elements on one kind of site, as in a solid solution, would usually lower the conductivity, and greatly if their masses differ widely.", "The conductivity is a mean over directions, for the perfect lattice as it is at 0 K, whether or not that survives to this temperature.", "The force constants were fitted to the forces in 108 randomly displaced supercells, with Born charges found by perturbation theory in our DFT code with r²SCAN.", "The strongest bonds set the cubic forces' share, which says little of a loosely held atom.", "The carriers' medians are weighted by the heat that each mode carries, and that of the free path needn't be the product of the other two. These medians follow whichever modes still carry the heat, so more scattering can raise them.", "Branches are counted from the lowest at each wavevector.", "The phonons' mesh has 3,969 wavevectors, and a listed mode's share of the heat is that of all its equivalent wavevectors together. The modes nearest Γ also stand for the longer waves that the mesh misses, so their shares, and those of the lowest frequencies, depend on the mesh.", "Tunnelling between branches is in the conductivity, and is left out of the shares of the heat and of the medians.", "The 4f levels of Sm, which scatter phonons and hold heat in a real crystal, are left out.", "Wavevectors q are in the reciprocal axes of the conventional cell.", "Our tests of these vibrations against measurement had no crystal with a partly filled 4f shell in the core.", "The values leave out spin–orbit coupling.", "The remaining notes are on the crystal's structure and ground state.", "Sm is calculated as trivalent, with its 4f electrons held in the core, so their moment and levels are left out. Its PAW file is pslibrary's, regenerated with an added f projector that was set by agreement with VASP.", "Sm's empty 4f level may really lie below the conduction band, and narrow the gap.", "The gap in r²SCAN+rVV10 is typically 20 to 30% too narrow, by our tests.", "With spin–orbit coupling a gap in r²SCAN+rVV10 is usually too narrow, so it needn't be nearer the real one than the gap without.", "The ground state's values with spin–orbit coupling are our DFT code's without it, plus the changes that VASP finds in r²SCAN, since our DFT code can't add it with our PAW files that hold 4f electrons in the core."], "caution": "Some of these results are doubtful; see the notes after them.", "values": {"conductivity_W_per_m_K": 3.0, "conductivity_by_axis_W_per_m_K": {"a": 3.5, "b": 3.5, "c": 1.9}, "isotopically_pure_conductivity_W_per_m_K": 3.1, "conductivity_in_100_nm_grains_W_per_m_K": 2.4, "conductivity_by_axis_within_one_100_nm_grain_W_per_m_K": {"a": 2.9, "b": 2.9, "c": 1.4}, "frequency_below_which_heat_is_carried_in_100_nm_grains_cm-1": {"50%": 55, "90%": 110}, "percent_of_heat_by_the_lowest_three_branches_in_100_nm_grains": 70, "lattice_thermal_diffusivity_mm2_per_s": 2.6, "isochoric_heat_capacity_MJ_per_m3_K": 1.13, "heat_carriers": {"median_free_path_nm": 20, "median_speed_km_per_s": 1.4, "median_lifetime_ps": 13, "percent_of_heat_capacity_that_carries_half_the_heat": 6.5}, "frequency_below_which_heat_is_carried_cm-1": {"50%": 51, "90%": 107}, "percent_of_heat_by_frequency_cm-1": {"0 to 20": 12, "20 to 40": 22, "40 to 60": 28, "60 to 80": 14, "80 to 100": 10, "100 to 120": 9, "over 120": 5}, "percent_of_heat_by_branch": {"1": 23, "2": 25, "3": 28, "4": 4, "5": 5, "6": 5, "7 to 12": 11}, "modes_that_carry_the_most_heat": [{"branch": 1, "at": "q = (0, 1/21, 1/3)", "equivalent_wavevectors": 6, "frequency_cm-1": 11, "speed_km_per_s": 1.9, "lifetime_ps": 160, "percent_of_heat": 1.4}, {"branch": 3, "at": "q = (1/21, 0, 0)", "equivalent_wavevectors": 6, "frequency_cm-1": 14, "speed_km_per_s": 3.6, "lifetime_ps": 43, "percent_of_heat": 1.4}, {"branch": 2, "at": "q = (1/21, 0, 1/3)", "equivalent_wavevectors": 6, "frequency_cm-1": 11, "speed_km_per_s": 1.9, "lifetime_ps": 130, "percent_of_heat": 1.2}, {"branch": 3, "at": "q = (0, 0, 1/3)", "equivalent_wavevectors": 2, "frequency_cm-1": 14, "speed_km_per_s": 3.0, "lifetime_ps": 95, "percent_of_heat": 0.9}, {"branch": 2, "at": "q = (1/21, 0, 0)", "equivalent_wavevectors": 6, "frequency_cm-1": 8, "speed_km_per_s": 2.2, "lifetime_ps": 74, "percent_of_heat": 0.9}, {"branch": 3, "at": "q = (1/21, 1/21, 0)", "equivalent_wavevectors": 6, "frequency_cm-1": 24, "speed_km_per_s": 3.3, "lifetime_ps": 30, "percent_of_heat": 0.7}, {"branch": 2, "at": "q = (2/21, 0, 1/3)", "equivalent_wavevectors": 6, "frequency_cm-1": 16, "speed_km_per_s": 1.6, "lifetime_ps": 120, "percent_of_heat": 0.6}, {"branch": 3, "at": "q = (2/21, 1/21, 0)", "equivalent_wavevectors": 12, "frequency_cm-1": 36, "speed_km_per_s": 3.2, "lifetime_ps": 17, "percent_of_heat": 0.6}], "heat_capacity_weighted_anharmonic_linewidth_percent_of_frequency": 1.4, "cubic_forces_at_classical_thermal_displacements_percent_of_harmonic": 23, "four_phonon_percent_of_heat_carrying_phonons_scattering": 12, "tunnelling_percent_of_conductivity": 3}, "structure": {"cell": {"a": 4.53, "c": 24.323}, "sites": [["K", "3a", 0, 0, 0], ["Sm", "3b", 0, 0, 0.5], ["Te", "6c", 0, 0, 0.2386]], "relaxed_in": "r²SCAN+rVV10", "starting_structure": "a calculated one from the Materials Project"}, "ground_state": {"method": "r²SCAN+rVV10", "program": "our DFT code", "energy_above_hull_meV_per_atom": 0, "magnetic_order_without_4f_moments": "none"}, "notes_on_the_results": {"notes": ["The conductivity would be 18% higher without four-phonon scattering, and 1% lower in the relaxation-time approximation.", "Our own correction for the longest sound waves, which phono3py's mesh samples poorly, gives 4% of the conductivity.", "The grains' walls are taken to scatter every phonon. The conductivity in grains includes 0.08 W/(m K) of tunnelling, which was calculated again with the walls' scattering added to the modes' widths. The values by axis within one grain include tunnelling.", "By the fitted force constants, the lowest optical mode at Γ is 92 cm⁻¹, moving the atoms mostly perpendicular to c, with 47% of its kinetic energy on Sm and 45% on K; and the lowest mode of the waves that double the cell, at q = (0, 0, 3/2), is 30 cm⁻¹, moving the atoms mostly perpendicular to c, with 55% of its kinetic energy on Te and 45% on Sm. Under 40 cm⁻¹ the fit can be off by tens of cm⁻¹, and can hide a weak instability. A mode can be low because its atoms are heavy, so these shares needn't show which atom is held most loosely.", "A separate calculation of its harmonic spectrum, by frozen waves, found no imaginary mode at its own wavevectors.", "The remaining notes are on the crystal's structure and ground state.", "The ground state's band edges weren't searched for again with spin–orbit coupling, so its gap with that may be too wide."]}, "run_times": {"this_property": ["Drawing of randomly displaced supercells: 1 s on 4 vCPUs (AMD EPYC).", "Our DFT code, r²SCAN+rVV10 single point, 56 runs: from 9 s (20 atoms, 16 k-points) to 25 s (32 atoms, 18 k-points) on 16 vCPUs (AMD EPYC), summing to 13 min.", "Our DFT code, r²SCAN+rVV10 single point, 56 runs: from 13 s (16 atoms, 12 k-points) to 30 s (24 atoms, 2×2×2 k-mesh) on 4 vCPUs (AMD EPYC), summing to 20 min.", "Our DFT code, r²SCAN DFPT permittivity and Born charges with their ground state (4 atoms, 108 k-points, 864-point k-mesh for the field's response in a reduced basis, 1,176-point k-mesh for the sum of the electric susceptibility): 3.9 min on 4 vCPUs (AMD EPYC).", "phono3py and FourPhonon, phonon Boltzmann transport with three-phonon scattering and randomly sampled four-phonon processes, after a fit of force constants to given forces (4 atoms, 3,969 three-phonon q-points): 3.5 min on 16 vCPUs (Intel Xeon).", "Together these used 6.1 vCPU-hours."]}}